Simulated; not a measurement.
{"material": "monolayer α-In₂Se₃ (tetrahedral In down) on VN(100)", "family": "contacts to monolayer semiconductors", "design": {"channel": "tetra-down-In2Se3", "contact": "VN", "face": null}, "system": "monolayer α-In₂Se₃ (tetrahedral In down) on VN(100)", "channel": "α-In₂Se₃ (tetrahedral In down)", "contact": "VN", "contact_structure": "rock salt", "contact_face": "(100)", "method": "One unstrained sheet on a slab of the contact, relaxed in r²SCAN+rVV10 by our DFT code, with 0.1 eV of Gaussian smearing, from a structure that the learned potential PET-MAD had chosen and relaxed. The free sheet's HSE06 band edges, with spin–orbit shifts from r²SCAN in VASP, are placed by the electrostatic potential at the sheet's innermost atoms. The values are the cells' weighted mean.", "check_against_measurements": {"summary": "Against published spectra of 18 monolayers on clean conductors (such as those of Bruix et al.), hole barriers were 0.20 eV off (root mean square, and 0.64 at worst), and the change from one channel to another 0.13 eV off, while three monolayer transistors' electron barriers (Xing et al. and Liu et al.) were 0.16 to 0.63 eV under the calculated ones. The change from one contact to another is much less sure: in those spectra it was 0.23 eV off, no better than predicting no change (0.20), and in devices, mostly of thicker flakes that were calculated as one sheet, it was 0.34 eV off against 0.42, a gain that rests on one laboratory's series, with only 5 of 14 large calculated changes measured at half their size or more. One more measured contact gave no result, as its relaxation didn't settle. A later comparison, with one spectrum each of MoSSe, WSSe, PtTe₂, phosphorene, arsenene and PbI₂ (such as that of Sakano et al.), was worse: their hole barriers were 0.38 eV off (0.73 for phosphorene), and a change of channel 0.41 eV, against 0.73 for predicting none. Beyond those, only the dichalcogenides of Mo and W, PtSe₂, InSe and GaSe were compared. The other properties, the metallic compounds and most of the other contacts weren't.", "properties": {"electron barrier": {"bar": "missed, with an error of 0.23 eV in a change of contact in spectra, against 0.20 for predicting no change, though it met the bar in devices and, over all the spectra, for a change of channel", "least_change_taken_as_resolved": "0.45 eV"}, "hole barrier": {"bar": "missed, with an error of 0.23 eV in a change of contact in spectra, against 0.20 for predicting no change, though it met the bar in devices and, over all the spectra, for a change of channel", "least_change_taken_as_resolved": "0.45 eV"}}, "failed": {"a barrier's change between two contacts, against spectra": "an error in a change of 0.23 eV, against a bar of 0.40 and 0.20 for predicting no change, though it beat that against devices"}}, "limits": "This is an ideal, clean and static contact to an undoped sheet, unlike a metal that is evaporated straight onto one. The free sheet's edges are moved rigidly, which leaves out the contact's screening of the gap and the mixing of their states. Barriers read from transistors can be far lower. Only pure Fe, Co and Ni have spin, and no charge density wave is looked for, though a contact's free top layer can relax into one. The sheet can shift one thin slab's work function by up to about 0.3 eV.", "notes": ["its edges are moved with the potential at its middle, so once carriers enter a band that lies on one side, the barriers can be off by about 0.3 eV"], "definitions": "The electron barrier is the sheet's conduction edge less the Fermi level, and the hole barrier the Fermi level less its valence edge. The spacing is between the two facing planes of atoms. The work of separation parts the two without letting either relax.", "free_sheet": {"structure": "α", "lattice_A": [4.028, 4.028], "ionisation_energy_eV": 5.498, "electron_affinity_eV": 3.96}, "values": {"electron_barrier_eV": 0.047, "hole_barrier_eV": 1.49, "work_function_of_slab_underside_eV": 3.797, "vacuum_level_change_on_adding_sheet_eV": 1.585, "rigid_work_of_separation_J_per_m2": 0.425, "spacing_between_outer_planes_A": 3.103}, "cells": [{"contact_thickness": "5 planes", "contact_strains": [0.0229, -0.0157], "area_A2": 42.15, "weight": 0.5, "values": {"electron_barrier_eV": 0.044, "hole_barrier_eV": 1.494, "work_function_of_slab_underside_eV": 3.803, "vacuum_level_change_on_adding_sheet_eV": 1.576, "rigid_work_of_separation_J_per_m2": 0.42, "spacing_between_outer_planes_A": 3.115}, "largest_force_eV_per_A": 0.013, "structure_from_learned_potential": {"cell_A": [[4.028, 0.0, 0.0], [-2.014, 10.465, 0.0], [0.0, 0.0, 32.218]], "symbols": ["Se", "In", "Se", "In", "Se", "Se", "In", "Se", "In", "Se", "Se", "In", "Se", "In", "Se", "V", "V", "V", "V", "V", "N", "N", "N", "N", "N", "V", "V", "V", "V", "V", "N", "N", "N", "N", "N", "V", "V", "V", "V", "V", "N", "N", "N", "N", "N", "V", "V", "V", "V", "V", "N", "N", "N", "N", "N", "V", "V", "V", "V", "V", "N", "N", "N", "N", "N"], "positions_A": [[2.018, 1.486, 18.364], [2.014, 3.762, 19.69], [2.087, 3.867, 22.177], [4.113, 2.689, 23.865], [2.098, 1.529, 25.164], [4.032, 4.908, 18.413], [4.022, 7.226, 19.756], [4.103, 7.313, 22.244], [6.132, 6.188, 23.965], [4.116, 4.988, 25.218], [2.013, 8.4, 18.527], [2.014, 10.774, 19.655], [2.09, 10.836, 22.148], [4.116, 9.669, 23.884], [2.1, 8.531, 25.207], [2.021, 1.836, 15.204], [-0.008, -0.042, 15.144], [2.017, 6.249, 15.147], [0.002, 4.438, 15.193], [0.007, 8.42, 15.164], [-0.003, 10.387, 15.409], [2.017, 8.36, 15.345], [2.017, 4.236, 15.364], [0.002, 2.022, 15.36], [0.003, 6.369, 15.385], [0.0, 2.093, 13.272], [2.014, 0.0, 13.272], [0.0, 6.279, 13.272], [2.014, 4.186, 13.272], [2.014, 8.372, 13.272], [-2.014, 10.465, 13.29], [0.0, 8.372, 13.29], [0.0, 4.186, 13.29], [2.014, 2.093, 13.29], [2.014, 6.279, 13.29], [2.014, 2.093, 11.326], [0.0, 0.0, 11.326], [2.014, 6.279, 11.326], [0.0, 4.186, 11.326], [0.0, 8.372, 11.326], [2.014, 0.0, 11.176], [2.014, 8.372, 11.176], [2.014, 4.186, 11.176], [0.0, 2.093, 11.176], [0.0, 6.279, 11.176], [0.0, 2.093, 9.038], [2.014, 0.0, 9.038], [0.0, 6.279, 9.038], [2.014, 4.186, 9.038], [2.014, 8.372, 9.038], [-2.014, 10.465, 9.189], [0.0, 8.372, 9.189], [0.0, 4.186, 9.189], [2.014, 2.093, 9.189], [2.014, 6.279, 9.189], [2.014, 2.093, 7.25], [0.0, 0.0, 7.25], [2.014, 6.279, 7.25], [0.0, 4.186, 7.25], [0.0, 8.372, 7.25], [2.014, 0.0, 7.0], [2.014, 8.372, 7.0], [2.014, 4.186, 7.0], [0.0, 2.093, 7.0], [0.0, 6.279, 7.0]]}, "structure_after_dft": {"cell_A": [[4.028, 0.0, 0.0], [-2.014, 10.465, 0.0], [0.0, 0.0, 32.218]], "symbols": ["Se", "In", "Se", "In", "Se", "Se", "In", "Se", "In", "Se", "Se", "In", "Se", "In", "Se", "V", "V", "V", "V", "V", "N", "N", "N", "N", "N", "V", "V", "V", "V", "V", "N", "N", "N", "N", "N", "V", "V", "V", "V", "V", "N", "N", "N", "N", "N", "V", "V", "V", "V", "V", "N", "N", "N", "N", "N", "V", "V", "V", "V", "V", "N", "N", "N", "N", "N"], "positions_A": [[2.044, 1.525, 18.345], [2.044, 3.808, 19.655], [2.062, 3.844, 22.165], [4.08, 2.673, 23.829], [2.066, 1.509, 25.142], [4.058, 4.96, 18.401], [4.062, 7.284, 19.698], [4.077, 7.301, 22.206], [6.094, 6.164, 23.895], [4.08, 4.98, 25.183], [2.05, 8.452, 18.471], [2.044, 10.817, 19.619], [2.062, 10.823, 22.133], [4.081, 9.652, 23.833], [2.067, 8.509, 25.166], [2.018, 1.874, 15.214], [0.003, -0.046, 15.149], [2.015, 6.233, 15.158], [0.003, 4.395, 15.198], [-0.0, 8.433, 15.176], [0.002, 10.398, 15.466], [2.014, 8.355, 15.37], [2.016, 4.195, 15.386], [0.002, 2.053, 15.368], [0.001, 6.364, 15.429], [0.0, 2.093, 13.298], [2.014, 0.0, 13.298], [0.0, 6.279, 13.298], [2.014, 4.186, 13.298], [2.014, 8.372, 13.298], [-2.014, 10.465, 13.293], [0.0, 8.372, 13.293], [0.0, 4.186, 13.293], [2.014, 2.093, 13.293], [2.014, 6.279, 13.293], [2.014, 2.093, 11.291], [0.0, 0.0, 11.291], [2.014, 6.279, 11.291], [0.0, 4.186, 11.291], [0.0, 8.372, 11.291], [2.014, 0.0, 11.237], [2.014, 8.372, 11.237], [2.014, 4.186, 11.237], [0.0, 2.093, 11.237], [0.0, 6.279, 11.237], [0.0, 2.093, 9.164], [2.014, 0.0, 9.164], [0.0, 6.279, 9.164], [2.014, 4.186, 9.164], [2.014, 8.372, 9.164], [-2.014, 10.465, 9.234], [0.0, 8.372, 9.234], [0.0, 4.186, 9.234], [2.014, 2.093, 9.234], [2.014, 6.279, 9.234], [2.014, 2.093, 7.322], [0.0, 0.0, 7.322], [2.014, 6.279, 7.322], [0.0, 4.186, 7.322], [0.0, 8.372, 7.322], [2.014, 0.0, 7.061], [2.014, 8.372, 7.061], [2.014, 4.186, 7.061], [0.0, 2.093, 7.061], [0.0, 6.279, 7.061]]}}, {"contact_thickness": "6 planes", "contact_strains": [0.0229, -0.0157], "area_A2": 42.15, "weight": 0.5, "values": {"electron_barrier_eV": 0.051, "hole_barrier_eV": 1.487, "work_function_of_slab_underside_eV": 3.792, "vacuum_level_change_on_adding_sheet_eV": 1.594, "rigid_work_of_separation_J_per_m2": 0.429, "spacing_between_outer_planes_A": 3.092}, "largest_force_eV_per_A": 0.029, "structure_from_learned_potential": {"cell_A": [[4.028, 0.0, 0.0], [-2.014, 10.465, 0.0], [0.0, 0.0, 34.377]], "symbols": ["Se", "In", "Se", "In", "Se", "Se", "In", "Se", "In", "Se", "Se", "In", "Se", "In", "Se", "V", "V", "V", "V", "V", "N", "N", "N", "N", "N", "V", "V", "V", "V", "V", "N", "N", "N", "N", "N", "V", "V", "V", "V", "V", "N", "N", "N", "N", "N", "V", "V", "V", "V", "V", "N", "N", "N", "N", "N", "V", "V", "V", "V", "V", "N", "N", "N", "N", "N", "V", "V", "V", "V", "V", "N", "N", "N", "N", "N"], "positions_A": [[2.022, 10.196, 20.508], [2.018, 12.464, 21.871], [2.041, 12.516, 24.36], [4.056, 11.344, 26.048], [2.042, 10.17, 27.33], [4.035, 13.614, 20.62], [4.038, 15.962, 21.887], [4.055, 15.979, 24.379], [6.069, 14.838, 26.106], [4.055, 13.656, 27.377], [2.026, 17.133, 20.647], [2.021, 19.486, 21.8], [2.042, 19.51, 24.296], [4.056, 18.322, 26.02], [2.042, 17.185, 27.343], [2.008, 2.307, 17.324], [-0.003, -0.205, 17.354], [2.008, 6.357, 17.306], [-0.004, 4.153, 17.289], [-0.009, 8.305, 17.291], [-0.002, 10.429, 17.486], [2.007, 8.322, 17.594], [2.01, 4.27, 17.542], [-0.003, 2.117, 17.508], [-0.004, 6.261, 17.506], [0.0, 2.093, 15.517], [2.014, 0.0, 15.517], [0.0, 6.279, 15.517], [2.014, 4.186, 15.517], [2.014, 8.372, 15.517], [-2.014, 10.465, 15.36], [0.0, 8.372, 15.36], [0.0, 4.186, 15.36], [2.014, 2.093, 15.36], [2.014, 6.279, 15.36], [2.014, 2.093, 13.183], [0.0, 0.0, 13.183], [2.014, 6.279, 13.183], [0.0, 4.186, 13.183], [0.0, 8.372, 13.183], [2.014, 0.0, 13.364], [2.014, 8.372, 13.364], [2.014, 4.186, 13.364], [0.0, 2.093, 13.364], [0.0, 6.279, 13.364], [0.0, 2.093, 11.368], [2.014, 0.0, 11.368], [0.0, 6.279, 11.368], [2.014, 4.186, 11.368], [2.014, 8.372, 11.368], [-2.014, 10.465, 11.173], [0.0, 8.372, 11.173], [0.0, 4.186, 11.173], [2.014, 2.093, 11.173], [2.014, 6.279, 11.173], [2.014, 2.093, 9.034], [0.0, 0.0, 9.034], [2.014, 6.279, 9.034], [0.0, 4.186, 9.034], [0.0, 8.372, 9.034], [2.014, 0.0, 9.179], [2.014, 8.372, 9.179], [2.014, 4.186, 9.179], [0.0, 2.093, 9.179], [0.0, 6.279, 9.179], [0.0, 2.093, 7.247], [2.014, 0.0, 7.247], [0.0, 6.279, 7.247], [2.014, 4.186, 7.247], [2.014, 8.372, 7.247], [-2.014, 10.465, 7.0], [0.0, 8.372, 7.0], [0.0, 4.186, 7.0], [2.014, 2.093, 7.0], [2.014, 6.279, 7.0]]}, "structure_after_dft": {"cell_A": [[4.028, 0.0, 0.0], [-2.014, 10.465, 0.0], [0.0, 0.0, 34.377]], "symbols": ["Se", "In", "Se", "In", "Se", "Se", "In", "Se", "In", "Se", "Se", "In", "Se", "In", "Se", "V", "V", "V", "V", "V", "N", "N", "N", "N", "N", "V", "V", "V", "V", "V", "N", "N", "N", "N", "N", "V", "V", "V", "V", "V", "N", "N", "N", "N", "N", "V", "V", "V", "V", "V", "N", "N", "N", "N", "N", "V", "V", "V", "V", "V", "N", "N", "N", "N", "N", "V", "V", "V", "V", "V", "N", "N", "N", "N", "N"], "positions_A": [[2.027, 10.096, 20.462], [2.028, 12.372, 21.792], [2.03, 12.471, 24.3], [4.044, 11.314, 25.964], [2.03, 10.149, 27.277], [4.043, 13.53, 20.553], [4.044, 15.86, 21.836], [4.044, 15.934, 24.343], [6.058, 14.809, 26.032], [4.044, 13.621, 27.317], [2.03, 17.037, 20.616], [2.028, 19.403, 21.749], [2.03, 19.457, 24.263], [4.045, 18.297, 25.966], [2.031, 17.153, 27.299], [2.016, 2.305, 17.349], [0.004, -0.201, 17.368], [2.016, 6.318, 17.331], [0.0, 4.2, 17.318], [-0.003, 8.303, 17.317], [0.002, 10.43, 17.519], [2.013, 8.302, 17.624], [2.014, 4.283, 17.589], [0.001, 2.12, 17.541], [0.001, 6.262, 17.558], [0.0, 2.093, 15.512], [2.014, 0.0, 15.512], [0.0, 6.279, 15.512], [2.014, 4.186, 15.512], [2.014, 8.372, 15.512], [-2.014, 10.465, 15.396], [0.0, 8.372, 15.396], [0.0, 4.186, 15.396], [2.014, 2.093, 15.396], [2.014, 6.279, 15.396], [2.014, 2.093, 13.236], [0.0, 0.0, 13.236], [2.014, 6.279, 13.236], [0.0, 4.186, 13.236], [0.0, 8.372, 13.236], [2.014, 0.0, 13.394], [2.014, 8.372, 13.394], [2.014, 4.186, 13.394], [0.0, 2.093, 13.394], [0.0, 6.279, 13.394], [0.0, 2.093, 11.391], [2.014, 0.0, 11.391], [0.0, 6.279, 11.391], [2.014, 4.186, 11.391], [2.014, 8.372, 11.391], [-2.014, 10.465, 11.221], [0.0, 8.372, 11.221], [0.0, 4.186, 11.221], [2.014, 2.093, 11.221], [2.014, 6.279, 11.221], [2.014, 2.093, 9.102], [0.0, 0.0, 9.102], [2.014, 6.279, 9.102], [0.0, 4.186, 9.102], [0.0, 8.372, 9.102], [2.014, 0.0, 9.221], [2.014, 8.372, 9.221], [2.014, 4.186, 9.221], [0.0, 2.093, 9.221], [0.0, 6.279, 9.221], [0.0, 2.093, 7.286], [2.014, 0.0, 7.286], [0.0, 6.279, 7.286], [2.014, 4.186, 7.286], [2.014, 8.372, 7.286], [-2.014, 10.465, 7.019], [0.0, 8.372, 7.019], [0.0, 4.186, 7.019], [2.014, 2.093, 7.019], [2.014, 6.279, 7.019]]}}], "notes_on_the_results": {"notes": ["the sheet is polar, so its ionisation energy and affinity are those of the side that faces the contact; on the free sheet's far side the vacuum level differs from that side's by +1.36 eV, in r²SCAN", "in the slab's own method the sheet's conduction edge lies at −0.12 eV from the Fermi level, so with 0.1 eV of smearing electrons enter that band and hold the Fermi level there; the electron barrier uses HSE06's edge with its spin–orbit shift, which lies at +0.17 eV from that one"]}, "run_times": ["starting structure from the learned potential PET-MAD, 2 runs (65 to 75 atoms): 35 to 38 s each on 16 vCPUs (Intel Xeon).", "r²SCAN+rVV10 relaxation in our DFT code, 2 runs (65 to 75 atoms): 929 to 1,402 s each on 16 vCPUs (AMD EPYC, Intel Xeon).", "r²SCAN+rVV10 single point in our DFT code (65 atoms): 164 s on 16 vCPUs (AMD EPYC).", "r²SCAN+rVV10 single points on the whole and its two parts in our DFT code, 2 runs (65 to 75 atoms): 160 to 202 s each on 16 vCPUs (AMD EPYC).", "r²SCAN+rVV10 single point in our DFT code (75 atoms): 220 s on 60 vCPUs (Intel Xeon)."]}